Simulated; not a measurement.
{"formula": "Pd2In3", "space_group": "P-3m1", "property": "relaxed structure and ground state", "method": {"name": "MS2", "program": "VASP 6.6.1", "in_general": "The crystal is relaxed with density functional theory in VASP, a plane-wave PAW code, using MS2, a meta-GGA functional, with spin. DFT starts from a learned potential's guess (PET-MAD or PET-OMat) where that lies near the starting structure, and from the starting structure too where the guess goes far. A few collinear magnetic orders are tried wherever a moment survives, and the relaxation keeps the starting symmetry unless such an order lowers it. All this is at 0 K, for perfectly ordered crystals, without zero-point energy, spin–orbit coupling, a Hubbard U or long-range dispersion forces. VASP gives the energies, forces and stresses, and our own optimiser moves the atoms and the cell, with the stress corrected for the finite cutoff. In our tests, runs on one structure settled in states up to 0.17 eV per atom apart, and volumes were up to 8% too small."}, "values": {"volume_Å3_per_atom": 19.6, "density_g_per_cm3": 9.44, "formation_energy_eV_per_atom": -0.535, "band_gap_eV": 0.0, "magnetic_order": "none"}, "structure": {"cell": {"a": 4.521, "c": 5.538}, "sites": [["Pd", "2d", "1/3", "2/3", 0.1482], ["In", "1a", 0, 0, 0], ["In", "2d", "1/3", "2/3", 0.6437]], "relaxed_in": "MS2", "starting_structure": "a calculated one from the Materials Project", "before_relaxation": {"space_group": "P-3m1", "cell": {"a": 4.561, "c": 5.564}, "sites": [["Pd", "2d", "1/3", "2/3", 0.15], ["In", "1a", 0, 0, 0], ["In", "2d", "1/3", "2/3", 0.6449]]}}, "notes_on_the_results": {"notes": ["Relaxed Pd₂In₃: space group P-3m1, 5 atoms in the primitive cell, 19.60 Å³ per atom, 9.44 g/cm³", "Neighbours: Pd has 8 In (4 at 2.74, 1 at 2.79 and 3 at 2.85 Å) and 3 Pd at 3.08 Å. In1 has 6 Pd at 2.74 Å and 6 In at 3.27 Å. In2 has 5 Pd (1 at 2.74, 1 at 2.79 and 3 at 2.85 Å) and 6 In (3 at 3.06 and 3 at 3.27 Å).", "Formation energy: −0.535 eV per atom, from fcc Pd (space group Fm-3m, ferromagnetic in MS2, unlike the real metal) and tetragonal In (space group I4/mmm).", "Magnetism: no moments. No lower state came from starting with parallel spins.", "Band gap (MS2): none, so it is a metal. The density of states at the Fermi level, averaged over about 0.1 eV, is 0.28 per eV per atom."]}, "run_times": {"this_calculation": ["VASP, MS2 single point, 4 runs (5 atoms): from 76 s (288 k-points, light settings) to 4.5 min (525 k-points) on 4 vCPUs (AMD EPYC), summing to 11 min.", "The learned potential PET-OMat, finite-difference Hessian to precondition DFT's relaxation, 2 runs (5 atoms): 9 to 14 s each on 4 vCPUs (AMD EPYC).", "VASP, MS2 relaxation, 2 runs (5 atoms): 2.6 min (243 k-points, 4 steps) and 6.8 min (525 k-points, 3 steps) on 16 vCPUs (AMD EPYC).", "VASP, MS2 single point with band energies (5 atoms, 525 k-points, bands at 131 k-points): 4.1 min on 16 vCPUs (AMD EPYC).", "Together these used 4.4 vCPU-hours."]}}